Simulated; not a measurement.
{"step": "AlH(CH3)2* → Al(CH3)2* + H*", "covered_by": "CH3O*, 12 in the cell, or 8.6 a nm²", "face": "Al₃Ta(110)", "about": "Part of a network of reactions for the thermal atomic layer deposition of Al3Ta on itself. The slab was cut from the crystal at rev-vdW-DF2's lattice (a = 3.846, c = 8.550 Å), and is 8.1 Å thick, with its lowest 57% of atoms held and Al outermost. In rev-vdW-DF2 it had the lowest surface energy of 23 endings of 9 low-index faces that aren't polar, each in its smallest cell, at chemical potentials midway between those of the film's equilibria with its two neighbouring solids. In rev-vdW-DF2's tests of this slab with Cl, CO and an adatom, a finer k-mesh than the energies' moved an energy of adsorption by up to 0.01 eV (0.7%), a wider cell (where the site was the same) by 0.01 eV (0.6%), and more held layers by 0.04 eV (2.3%), where the percentages are of those energies' mean size.", "method": "Plane-wave PAW DFT in our DFT code. rev-vdW-DF2 made the structures and vibrations, from starts that learned potentials proposed, and r²SCAN+rVV10, optB88-vdW and RPBE are single points on those structures. optB88-vdW is close kin to rev-vdW-DF2, so their agreement shows little. RPBE has no dispersion, so it binds large fragments too weakly, to the slab and to each other. A star marks what is adsorbed. Energies are electronic, with no zero-point energy unless they say so. PET-MAD ran with D3 dispersion. The slab is Al66Ta18, with its lowest 48 atoms held, in a cell of 1.40 nm² by 27.5 Å, with a dipole correction. Its k-mesh is 2×2 shifted for structures and 3×3 for energies, which are extrapolated from a Gaussian smearing of 0.2 eV. Each energy had a search for lower electronic states. rev-vdW-DF2's also tested for a magnet, and the other methods have spin only where it found one. In a bond or a structure the slab's atoms are marked (s) and the layer's (l), and z is from the slab's highest atom under the layer alone. Atoms count as bonded within 1.22 times the sum of their covalent radii plus 0.1 Å, and hollows of different stacking aren't told apart. Wavenumbers are with the slab held still, so by the reduced mass the stretch of a bond to one of its atoms is too low, by up to about half where that atom is much the lighter. The layer is held still too, so the stretch of a heavy atom's bond to one of its light atoms can be several times too low. The layer's copies are spectators, and whatever the equation names is added to them. Every structure has that same count, which stay whole on the slab but are arranged anew, and its energy is taken against the layer alone, as its own search arranged it, which needn't be the lowest way. What is added can squeeze the spectators into the rest of a small cell, which can cost more than on a wide face at this coverage. Only a metal atom that is added, bare or in a complex, may bond to spectators, and not if one of its ligands is their like. Any other bond to one counts as another species, and so as another step. Whether such a layer would form, or last at a process's temperature, isn't tested here. Each reactant and product is at its lowest found, in a cell of its own with the whole layer. But AlH(CH3)2* was sought by landing the free molecule, so a lower form may lie behind a barrier. A path may pass through such a form, and the values still count from the given one.", "the_layer_alone_in_rev-vdW-DF2": {"copies_by_their_bonds": {"O to 2 Al": 12}}, "search": "The learned potential PET-MAD began 18 scans and 40 guesses with the bonds half made, tried tops in 64 further arrangements of the spectators, and refined the lowest. DFT tried 2 of its lowest paths, and a lower one may exist. Moves between sites, of the spectators too, are taken to be faster than the step.", "known_errors": ["Against 15 barriers of small molecules on Ru, Rh, Ir and NiAl, derived from measurements (three are those of functionals that match molecular beams, one of them RPBE), the mean absolute error was 0.41 eV (46% of the mean size) in rev-vdW-DF2, 0.50 (55%) in r²SCAN+rVV10, 0.35 (39%) in optB88-vdW and 0.16 (18%) in RPBE. On average rev-vdW-DF2 put the 7 from the gas 0.56 eV (77%) too low, the 5 splittings on the surface 0.29 eV (31%) too low and the 3 recombinations 0.28 eV (22%) too high. In rev-vdW-DF2, 29 differences between them of over 0.2 eV (0.87 on average) were 58% off, and 86% had the right sign. So rev-vdW-DF2 missed our pass mark (0.2 eV and 25%, with differences under 50% off and 85% right in sign). RPBE met it. Trends between faces are barely tested. No measured case had a halogen, a precursor or a large ligand, or was on Mo or a silicide.", "In all 26 whole reactions that were checked against tabulated enthalpies (of metal halides, carbonyls and RuO₄), all four methods put the way from the gaseous precursor to the film too far uphill, by a mean 1.6 to 1.9 eV a molecule (47% to 57% of the mean size). Their spread doesn't show this error, and how it's shared among the steps is unknown.", "That check is of clean faces. Among spectators only two values were checked, water's binding among O on Ru and CO's barrier to burning among O on Rh (with 0.44 of a layer, against the measured 0.5), and the mean absolute error was 0.18 eV (20% of the mean size) in rev-vdW-DF2, 0.33 (37%) in r²SCAN+rVV10, 0.18 (21%) in optB88-vdW and 0.27 (30%) in RPBE. These are too few for a pass.", "A lower arrangement may exist. A fragment that is no step's reactant has seldom had such a start.", "Of 161 random states and tops on covered faces, a search twice as long from another seed found one lower by over 0.1 eV for 29 (18%), by 1.12 eV at most, and only a higher one for 25. It found one for 1 of the 2 that had none.", "In 14 random cases with no spin in the narrower cells, VASP's r²SCAN+rVV10 gave the saddles' heights over their two ends within 0.008 eV of this program's on average (1.0% of their mean size), and 0.04 eV at worst."], "outcome": "The top is a saddle that was converged on DFT's forces, with a negative curvature along its mode. DFT relaxations from its two sides gave the structures before and after it. Those could stop at 0.05 eV/Å, so either may be a shelf and no true minimum.", "top_above_the_reactants_eV": {"covered": {"rev-vdW-DF2": 0.55, "r²SCAN+rVV10": 0.52, "optB88-vdW": 0.59, "RPBE": 0.71, "range": "0.19 eV, 32% of their mean size (0.07 eV without RPBE)"}, "clean": {"rev-vdW-DF2": 0.45, "r²SCAN+rVV10": 0.55, "optB88-vdW": 0.45, "RPBE": 0.45}}, "top_above_the_free_molecule_eV": {"covered": {"r²SCAN+rVV10": 0.08, "optB88-vdW": -0.3, "signs": "differ"}, "clean": {"rev-vdW-DF2": -1.25, "r²SCAN+rVV10": -1.41, "optB88-vdW": -1.2, "RPBE": -0.56}}, "top_above_the_products_eV": {"covered": {"rev-vdW-DF2": 1.58, "r²SCAN+rVV10": 1.73, "optB88-vdW": 1.61, "RPBE": 2.04, "range": "0.46 eV, 26% of their mean size (0.15 eV without RPBE)"}, "clean": {"rev-vdW-DF2": -0.2, "r²SCAN+rVV10": -0.22, "optB88-vdW": -0.19, "RPBE": -0.17}}, "reaction_energy_eV": {"covered": {"rev-vdW-DF2": -1.04, "r²SCAN+rVV10": -1.21, "optB88-vdW": -1.01, "RPBE": -1.33, "range": "0.32 eV, 28% of their mean size (0.20 eV without RPBE)", "signs": "agree"}, "clean": {"rev-vdW-DF2": 0.65, "r²SCAN+rVV10": 0.77, "optB88-vdW": 0.65, "RPBE": 0.62}}, "rise_of_the_top_from_the_clean_face_eV": {"r²SCAN+rVV10": 1.49, "optB88-vdW": 0.9, "RPBE": 1.8, "signs": "agree"}, "rates": {"about": "By transition-state theory, at kT/h over the highest in free energy of the top and the two sides, with no tunnelling, diffusion or count of equivalent paths. Where two fragments meet, a constant is per site, and is to be multiplied by both coverages. The adsorbate's atoms vibrate harmonically on a rigid slab, with imaginary modes and those under 50 cm⁻¹ raised to that, which understates the entropy of what is loosely bound. They leave out the layer's own vibrations and the entropy of its arrangements.", "°C": [200, 300, 400], "forward": {"rev-vdW-DF2_zero_point_change_to_the_top_eV": -0.03, "rev-vdW-DF2_prefactor_over_the_top_at_300_°C_per_s": "1.5e+12", "log10_rate_constant_per_s": {"rev-vdW-DF2": [6.7, 7.7, 8.4], "r²SCAN+rVV10": [7.0, 7.9, 8.6], "optB88-vdW": [6.2, 7.3, 8.0], "RPBE": [4.9, 6.2, 7.1], "range": [2.1, 1.7, 1.5], "range_without_RPBE": [0.8, 0.6, 0.6]}}, "backward": {"rev-vdW-DF2_zero_point_change_to_the_top_eV": -0.04, "rev-vdW-DF2_prefactor_over_the_top_at_300_°C_per_s": "6.3e+12", "log10_rate_constant_per_s": {"rev-vdW-DF2": [-3.7, -0.8, 1.3], "r²SCAN+rVV10": [-5.3, -2.1, 0.1], "optB88-vdW": [-4.0, -1.0, 1.1], "RPBE": [-8.6, -4.8, -2.2], "range": [4.9, 4.0, 3.5], "range_without_RPBE": [1.6, 1.3, 1.2]}}, "from_the_gas": {"about": "Of an ideal gas that is trapped at every collision, and then either leaves or takes this step, on 15 sites a nm². It assumes a free way to where the path begins, which may be a ready hole in the layer, so the real chance may be orders of magnitude lower.", "collisions_per_site_and_s_at_10_Pa": [11000.0, 9600.0, 8900.0], "log10_chance_per_collision_if_the_way_in_is_free": {"rev-vdW-DF2": [-7.0, -6.9, -6.8], "r²SCAN+rVV10": [-8.0, -7.7, -7.4], "optB88-vdW": [-4.0, -4.4, -4.6], "RPBE": [-20.3, -17.9, -16.1], "range": [16.3, 13.5, 11.5], "range_without_RPBE": [4.0, 3.3, 2.8]}}}, "in_rev-vdW-DF2": {"apart": {"AlH(CH3)2*": "H to 1 Al; Al to a spectator's O", "Al(CH3)2*": "no bond to the slab; Al to a spectator's O (×2)", "H*": "H to 1 Al and 1 Ta"}, "along_the_path": {"before": {"eV_against_the_top_on_the_structures_mesh": -0.53, "parting_Al1–H10_Å": 1.66, "bonded": "H to 1 Al; Al to a spectator's O"}, "top": {"eV_against_the_top_on_the_structures_mesh": 0.0, "parting_Al1–H10_Å": 2.14, "bonded": "Al to 2 Al; H to 2 Al; Al to a spectator's O"}, "after": {"eV_against_the_top_on_the_structures_mesh": -0.06, "parting_Al1–H10_Å": 2.84, "bonded": "Al to 2 Al; H to 3 Al; Al to a spectator's O"}}, "at_the_top": {"bonds_to_the_slab_Å": {"Al1–Al(s)": [2.83, 3.12], "H10–Al(s)": [1.75, 1.91]}, "own_bonds_Å": {"Al1–C2": 2.01, "Al1–C6": 1.99}, "bader_charge_e": -0.47, "bader_charges_e": {"Al1": 1.99, "C2": -0.65, "C6": -0.68}, "work_function_eV": {"the_layer_alone": 2.62, "with_it": 2.71}, "wavenumbers_cm-1": "88i 128 139 164 191 202 218 251 283 306 543 571 586 638 652 724 895 1154 1168 1315 1401 1409 1411 1431 2904 2910 2967 2971 3029 3034", "to_the_nearest_spectators_Å": ["Al1–O(l) 1.90", "H9–H(l) 2.08", "H8–O(l) 2.27"], "structure_Å": "Al1 0.00 0.00 2.71; C2 -1.19 -0.69 4.18; H3 -1.64 -1.69 4.13; H4 -0.56 -0.67 5.09; H5 -2.00 0.03 4.38; C6 0.64 1.74 3.44; H7 1.51 1.56 4.10; H8 0.93 2.49 2.69; H9 -0.14 2.16 4.09; H10 1.13 0.38 0.93; Al(s) -0.15 -0.23 -0.11; Al(s) 2.15 -1.23 0.81; O(l) 1.48 -1.19 2.67; H(l) -0.60 4.05 3.34; O(l) 1.37 4.12 1.17"}}, "notes": ["AlH(CH3)2* is bound differently on the clean face (Al to 2 Al and 1 Ta; C to 1 Al; H to 1 Al), so the two faces' values are of unlike states.", "Al(CH3)2* is bound differently on the clean face (Al to 4 Al and 1 Ta), so the two faces' values are of unlike states.", "Where a top lies below the reactants or the products, the barrier is only the rise to the higher of those.", "In RPBE the reactant lies above the free molecule at this structure, so barriers and rates from that state mean little there."], "doubts": ["The barrier to getting through the layer from the gas has no estimate here, and may be what limits this step.", "Some of these results are doubtful; see the notes after them."], "notes_on_the_results": {"doubts": ["AlH(CH3)2*, with the layer, moves an atom of the slab by about 1.57 Å, so it doesn't simply lie on the face as that was cut.", "In rev-vdW-DF2 2 of 6 starts of AlH(CH3)2* didn't stay as they were. The lowest of those moved an atom of the surface by 1.9 Å, 1.18 eV above the given state.", "Al(CH3)2*, with the layer, moves an atom of the slab by about 1.41 Å, so it doesn't simply lie on the face as that was cut.", "In rev-vdW-DF2 1 of 5 starts of Al(CH3)2* didn't stay as they were. The lowest of those moved an atom of the surface by 1.9 Å, 0.97 eV above the given state.", "The top, with the layer, moves an atom of the slab by about 1.5 Å, so it doesn't simply lie on the face as that was cut.", "In rev-vdW-DF2 the minimum just after the top is shallow, and lies about 1.52 eV above the products' own states. The way on from there wasn't followed, so the barrier may be too low."]}, "run_times": ["a search for a fragment's layers with the learned potential PET-MAD (194 atoms): 5,577 s on 16 vCPUs (Intel Xeon).", "anneals by molecular dynamics, and relaxations with a learned potential, and not DFT (144 atoms): 123 s on one shared H100.", "relaxations with a learned potential, and not DFT (144 atoms): 2 s on one shared H100.", "rev-vdW-DF2 relaxation of a slab in our DFT code, 5 runs (144 atoms): 118 to 896 s each on 16 vCPUs (AMD EPYC, Intel Xeon).", "rev-vdW-DF2 single point on a slab in our DFT code, with a search for lower electronic states, 4 runs (144 to 154 atoms): 54 to 410 s each on 16 vCPUs (AMD EPYC, Intel Xeon).", "a search for a fragment's poses with the learned potential PET-MAD (94 atoms): 1,021 s on 16 vCPUs (Intel Xeon).", "a search for a step's saddles with the learned potential PET-MAD, 2 runs (94 to 154 atoms): 479 to 2,678 s each on 16 vCPUs (AMD EPYC).", "a search for a fragment's poses among spectators with the learned potential PET-MAD (154 atoms): 1,694 s on 16 vCPUs (Intel Xeon).", "rev-vdW-DF2 search for a saddle and its ends in our DFT code, with the learned potential PET-MAD choosing the steps (154 atoms): 2,837 s on 16 vCPUs (Intel Xeon).", "r²SCAN+rVV10 single point on a slab in our DFT code, with a search for lower electronic states, 2 runs (144 to 154 atoms): 189 to 330 s each on 16 vCPUs (AMD EPYC, Intel Xeon).", "optB88-vdW single point on a slab in our DFT code, with a search for lower electronic states, 2 runs (144 to 154 atoms): 106 to 109 s each on 16 vCPUs (Intel Xeon).", "RPBE single point on a slab in our DFT code, with a search for lower electronic states, 2 runs (144 to 154 atoms): 50 to 54 s each on 16 vCPUs (AMD EPYC).", "rev-vdW-DF2 force constants of an adsorbate by finite differences in our DFT code, 2 runs (154 atoms): 497 to 2,171 s each on 16 vCPUs (AMD EPYC, Intel Xeon)."]}